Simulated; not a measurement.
{"formula": "Sn(AsO4)F", "space_group": "Pnma", "property": "Seebeck coefficient against doping and temperature", "of": {"carriers": "electrons"}, "method": {"name": "Boltzmann equation at a constant relaxation time, on r²SCAN's bands with spin–orbit coupling", "program": "The DFT code and BoltzTraP2 26.3.1", "known_error": "In our only tests with gaps over 1 eV in r²SCAN, on three oxides and TiCoSb, whose gaps reach 2.2 eV, it fell short of all 14 measured coefficients, typically by a third."}, "notes": ["BoltzTraP2 interpolated the bands from 85 k-points that symmetry leaves distinct, and misses further points near the edges by about 2 meV.", "Each mass is that of one parabolic band with as many electrons and the same conductivity or Seebeck coefficient.", "The values without an axis are for grains of all orientations side by side.", "While one sign of carrier conducts, the coefficient depends on how the relaxation time changes with energy, and not on its length. The second set of values has scattering in proportion to the density of states, which in doped crystals missed measurements by more, nearly always falling short, and sometimes had the wrong sign.", "The highest power factor is sought among the dopings of 10¹⁷ to 10²¹ per cm³ that give the coefficient the carriers' own sign, and leave the Fermi level within 0.5 eV of the gap.", "Doping only moves the Fermi level in the static crystal's bands, which is crude at 10²¹ per cm³. Phonon drag and polarons are left out, and whether the crystal can be so doped or so heated isn't calculated.", "The remaining notes are on the crystal's structure and ground state.", "The gap in r²SCAN is typically 20 to 30% too narrow, by our tests."], "caution": "Some of these results are doubtful; see the notes after them.", "values": {"net_doping_per_cm3": [1e+18, 1e+19, 1e+20, 1e+21], "seebeck_coefficient_microvolt_per_K": {"300 K": [-370, -183, -54, null], "600 K": [-460, -266, -101, null], "900 K": [-514, -318, -140, null]}, "seebeck_coefficient_with_scattering_by_density_of_states_microvolt_per_K": {"300 K": [-321, -142, -33, null], "600 K": [-411, -219, -67, null], "900 K": [-463, -268, -98, null]}, "seebeck_coefficient_by_axis_microvolt_per_K": {"a": {"300 K": [-370, -183, -54, null], "600 K": [-460, -266, -101, null], "900 K": [-514, -318, -140, null]}, "b": {"300 K": [-370, -183, -54, null], "600 K": [-461, -267, -103, null], "900 K": [-515, -319, -142, null]}, "c": {"300 K": [-370, -182, -52, null], "600 K": [-459, -265, -100, null], "900 K": [-512, -316, -138, null]}}, "conductivity_over_relaxation_time_1e18_per_ohm_m_s": {"300 K": [0.073, 0.73, 6.9, null], "600 K": [0.071, 0.71, 6.7, null], "900 K": [0.069, 0.69, 6.6, null]}, "conductivity_over_relaxation_time_by_axis_1e18_per_ohm_m_s": {"a": {"300 K": [0.063, 0.63, 6.0, null], "600 K": [0.062, 0.61, 5.9, null], "900 K": [0.06, 0.6, 5.7, null]}, "b": {"300 K": [0.09, 0.9, 8.5, null], "600 K": [0.088, 0.88, 8.4, null], "900 K": [0.086, 0.86, 8.3, null]}, "c": {"300 K": [0.066, 0.65, 6.1, null], "600 K": [0.064, 0.63, 5.9, null], "900 K": [0.061, 0.61, 5.8, null]}}, "fermi_level_above_the_conduction_band_bottom_eV": {"300 K": [-0.04, 0.03, 0.19, null], "600 K": [-0.15, -0.02, 0.18, null], "900 K": [-0.27, -0.08, 0.16, null]}, "conductivity_mass_in_electron_masses": {"300 K": [0.39, 0.39, 0.41, null], "600 K": [0.4, 0.4, 0.42, null], "900 K": [0.41, 0.41, 0.43, null]}, "seebeck_mass_in_electron_masses": {"300 K": [0.38, 0.38, 0.39, null], "600 K": [0.39, 0.39, 0.39, null], "900 K": [0.39, 0.39, 0.4, null]}, "highest_power_factor_over_relaxation_time_1e10_W_per_m_K2_s": {"300 K": 2.6, "600 K": 7.2, "900 K": 13}, "doping_at_that_power_factor_per_cm3": {"300 K": 2e+19, "600 K": 6e+19, "900 K": 1e+20}, "seebeck_coefficient_at_that_power_factor_microvolt_per_K": {"300 K": -130, "600 K": -136, "900 K": -133}, "gap_of_these_bands_eV": 3.01}, "structure": {"cell": {"a": 7.867, "b": 6.596, "c": 7.503}, "sites": [["Sn", "4c", 0.1234, 0.25, 0.2479], ["As", "4c", 0.3732, 0.25, 0.8711], ["O", "4c", 0.0532, 0.25, 0.5062], ["O", "4c", 0.1934, 0.25, 0.9911], ["O", "8d", 0.1262, 0.5519, 0.2312], ["F", "4c", 0.3732, 0.25, 0.3324]], "relaxed_in": "r²SCAN", "starting_structure": "a guess, made by putting other elements into another crystal's structure, and relaxing or resizing it with learned potentials"}, "ground_state": {"method": "r²SCAN", "program": "dft", "energy_above_hull_meV_per_atom": 0, "magnetic_order": "none"}, "notes_on_the_results": {"notes": ["The bands have a gap of 3.01 eV, against a gap of 3.00 eV without spin–orbit coupling.", "Within 0.3 eV of their bottom, the conduction bands have minima at Γ (one valley).", "A null Seebeck coefficient at one doping is where the Fermi level would lie over 0.5 eV beyond the gap, which wasn't calculated."]}, "run_times": {"this_property": ["r²SCAN+SOC single point with band energies, 3 runs (28 atoms, 36 k-points): from 21 s (bands at 26 k-points) to 95 s (bands at 53 k-points) on 16 vCPUs, summing to 3.0 min.", "BoltzTraP2, band interpolation and Boltzmann transport (28 atoms, 20 bands, 85 irreducible k-points): 4 s on 4 vCPUs (Intel Xeon).", "BoltzTraP2, band interpolation and search for valleys (28 atoms, 20 bands, 85 irreducible k-points): 2 s on 4 vCPUs (Intel Xeon).", "Together these used 48 vCPU-minutes."]}}